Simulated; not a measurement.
{"fragment": "AlH(CH3)2", "formula": "AlC2H7", "face": "η₂-CuAl(001)", "about": "Part of a network of reactions for the thermal atomic layer deposition of CuAl on itself. The slab was cut from the crystal at rev-vdW-DF2's lattice (a = 12.064, b = 4.085, c = 6.914 Å), and is 11.3 Å thick, with its lowest 70% of atoms held and Al and Cu outermost. That cell is monoclinic, with β = 124.9°. In rev-vdW-DF2 it had the lowest surface energy of 43 endings of 6 low-index faces that aren't polar, each in its smallest cell, at chemical potentials midway between those of the film's equilibria with its two neighbouring solids. In rev-vdW-DF2's tests of this slab with Cl, CO and an adatom, a finer k-mesh than the energies' moved an energy of adsorption by up to 0.02 eV (1.6%), a wider cell (where the site was the same) by 0.01 eV (1.1%), and more held layers by 0.05 eV (3.6%), where the percentages are of those energies' mean size. The film is taken to be this form of the crystal, though it may grow in another, or be amorphous.", "method": "Plane-wave PAW DFT. rev-vdW-DF2 made the structures and vibrations, from starts that learned potentials proposed, and r²SCAN+rVV10, optB88-vdW and RPBE are single points on those structures. optB88-vdW is close kin to rev-vdW-DF2, so their agreement shows little, and RPBE has no dispersion, so it binds large fragments too weakly. A star marks what is adsorbed. Each fragment is alone in its cell on a clean face, where a film that grows is crowded and rough. Energies are electronic, with no zero-point energy unless they say so. The slab is Al60Cu55, with its lowest 80 atoms held, in a cell of 1.23 nm² by 30 Å, with a dipole correction. Its k-mesh is 2×2 shifted for structures and 3×3 shifted for energies, which are extrapolated from a Gaussian smearing of 0.2 eV. Each energy had a search for lower electronic states. rev-vdW-DF2's also tested for a magnet, and the other methods have spin only where it found one. Free molecules and solids were relaxed in rev-vdW-DF2 too, in cells and meshes of their own, and each method has one cutoff for them and the slab. Atoms count as bonded within 1.22 times the sum of their covalent radii plus 0.1 Å, and hollows of different stacking aren't told apart. Wavenumbers are with the slab held still, so by the reduced mass the stretch of a bond to one of its atoms is too low, by up to about half where that atom is much the lighter.", "search": "The learned potential PET-MAD relaxed 112 starts, which were made by bringing the free molecule down onto the face, and as that could put its centre on the slab, 48 more that were docked. It then tried 64 changes to the lowest. Another learned potential relaxed 144 more starts. DFT relaxed 5 of the proposed structures.", "known_errors": ["Against 9 binding energies of H, O and small molecules on Ru, Rh and Ir, derived from measurements, the mean absolute error was 0.33 eV (29% of the mean size) in rev-vdW-DF2, 0.49 (43%) in r²SCAN+rVV10, 0.33 (29%) in optB88-vdW and 0.29 (25%) in RPBE. In rev-vdW-DF2, all of them were too strong. RPBE's error is mostly that of NH₃ and two alkanes, which it binds too weakly or not at all. In rev-vdW-DF2, 7 differences between them of over 0.2 eV (0.61 on average) were 25% off, and 100% had the right sign. So rev-vdW-DF2 missed our pass mark (0.2 eV and 25%, with differences under 50% off and 85% right in sign). Trends between faces are barely tested. No measured case had a halogen, a precursor or a large ligand, or was on Mo or a compound.", "In all 26 whole reactions that were checked against tabulated enthalpies (of metal halides, carbonyls and RuO₄), all four methods put the way from the gaseous precursor to the film too far uphill, by a mean 1.6 to 1.9 eV a molecule (47% to 57% of the mean size). Their spread doesn't show this error, and how it's shared among the steps is unknown.", "A random 75 early fragments were searched again, about three times as hard and from another seed. In rev-vdW-DF2 that found a state over 0.1 eV lower (3% of a mean formation energy) in 6 of them, by at most 0.8 eV. The larger ones among them had had about 50 to 65 starts on PET-MAD, where later ones have 112."], "adsorption_energy_eV": {"reaction": "AlH(CH3)2(g) → AlH(CH3)2*", "rev-vdW-DF2": -1.75, "r²SCAN+rVV10": -2.03, "optB88-vdW": -1.75, "RPBE": -1.03, "range": "1.00 eV, 61% of their mean size (0.28 eV without RPBE)", "signs": "agree"}, "formation_energy_eV": {"reaction": "Al(solid) + 2 CH4(g) → AlH(CH3)2* + 0.5 H2(g)", "rev-vdW-DF2": 0.04, "r²SCAN+rVV10": -0.08, "optB88-vdW": -0.14, "RPBE": 0.79, "range": "0.93 eV, 354% of their mean size (0.18 eV without RPBE)", "signs": "differ"}, "desorption": {"about": "Whole, by detailed balance with an ideal gas, assuming that every collision sticks with no barrier, on 15 sites a nm². It may react sooner. The adsorbate's atoms vibrate harmonically on a rigid slab, with imaginary modes and those under 50 cm⁻¹ raised to that, which understates the entropy of what is loosely bound.", "°C": [200, 300, 400], "rev-vdW-DF2_zero_point_change_on_adsorbing_eV": 0.06, "free_energy_of_adsorption_at_10_Pa_eV": {"rev-vdW-DF2": [-0.35, -0.07, 0.2], "r²SCAN+rVV10": [-0.63, -0.35, -0.08], "optB88-vdW": [-0.35, -0.07, 0.21], "RPBE": [0.38, 0.66, 0.93]}, "log10_rate_constant_per_s": {"rev-vdW-DF2": [0.3, 3.4, 5.5], "r²SCAN+rVV10": [-2.7, 0.9, 3.4], "optB88-vdW": [0.3, 3.4, 5.5], "RPBE": [8.1, 9.8, 10.9], "range": [10.8, 8.9, 7.5], "range_without_RPBE": [3.0, 2.5, 2.1]}}, "in_rev-vdW-DF2": {"bonded": "Al to 3 Al and 2 Cu; C to 1 Al; H to 1 Al", "bonds_to_the_slab_Å": {"Al1–Cu(s)": [2.65, 2.85], "Al1–Al(s)": [2.65, 2.89, 2.98], "C2–Al(s)": [2.21], "H10–Al(s)": [1.72]}, "own_bonds_Å": {"Al1–C2": 2.15, "Al1–C6": 1.97, "Al1–H10": 1.74}, "bader_charge_e": -0.49, "bader_charges_e": {"Al1": 1.88, "C2": -0.92, "C6": -0.69}, "work_function_eV": {"clean": 4.09, "with_it": 3.97}, "d_band_centre_of_the_bonded_atoms_when_clean_eV": -3.59, "largest_move_of_a_slab_atom_Å": 0.29, "wavenumbers_cm-1": "69 94 117 126 132 157 165 190 273 407 540 603 606 647 657 672 1056 1166 1198 1377 1383 1393 1402 1537 2910 2924 2961 3003 3004 3006", "poses_and_their_eV_above_it_on_the_structures_mesh": [["Al to 3 Al and 2 Cu; C to 1 Al; H to 1 Al", 0.0], ["Al to 3 Al and 2 Cu; C to 1 Al; H to 1 Al", 0.02], ["Al to 2 Al and 1 Cu; H to 1 Al", 0.1], ["Al to 2 Al and 1 Cu; C to 1 Al; H to 1 Al", 0.11]], "structure_Å": "Al1 0.00 0.00 1.71; C2 -1.76 1.09 2.27; H3 -1.09 1.82 2.76; H4 -2.16 0.39 3.01; H5 -2.62 1.72 1.96; C6 0.57 -0.82 3.41; H7 1.59 -1.22 3.34; H8 0.54 -0.09 4.23; H9 -0.10 -1.66 3.67; H10 1.00 1.42 1.62; Cu(s) 0.12 0.12 -1.14; Al(s) 1.34 2.10 0.07; Cu(s) -0.97 -1.77 0.00; Al(s) 1.51 -1.69 -0.09; Al(s) -2.09 0.53 0.16"}, "run_times": ["a search for a fragment's poses with the learned potential PET-MAD (125 atoms): 1,720 s on 16 vCPUs (Intel Xeon).", "relaxations with a learned potential, and not DFT (125 atoms): 42 s on one shared H100.", "rev-vdW-DF2 relaxation of a slab, 6 runs (115 to 125 atoms): 109 to 950 s each on 16 vCPUs (AMD EPYC, Intel Xeon).", "rev-vdW-DF2 single point on a slab, with a search for lower electronic states, 3 runs (115 to 125 atoms): 36 to 521 s each on 16 vCPUs (AMD EPYC).", "r²SCAN+rVV10 single point on a slab, with a search for lower electronic states, 2 runs (115 to 125 atoms): 228 to 232 s each on 16 vCPUs (AMD EPYC).", "optB88-vdW single point on a slab, with a search for lower electronic states, 2 runs (115 to 125 atoms): 109 to 135 s each on 16 vCPUs (AMD EPYC, Intel Xeon).", "RPBE single point on a slab, with a search for lower electronic states, 2 runs (115 to 125 atoms): 63 to 85 s each on 16 vCPUs (AMD EPYC).", "rev-vdW-DF2 force constants of an adsorbate by finite differences in the DFT code, 2 runs (125 atoms): 763 to 1,387 s each on 16 vCPUs (AMD EPYC, Intel Xeon)."]}